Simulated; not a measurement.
{"formula": "Mn2In2O7", "space_group": "Fd-3m", "property": "effective masses", "method": {"name": "r²SCAN+U without spin–orbit coupling or phonons, as the bare bands' conductivity masses, averaged over each edge's carriers at 300 K", "program": "The DFT code and BoltzTraP2 26.3.1"}, "notes": ["The distance to the next band is the least at one k-point, among the states within 0.1 eV of the edge.", "A density-of-states mass is that of one band with both spins which would hold as many carriers.", "Spin–orbit coupling on its heavy atoms can change the masses markedly.", "The moments are held in their order, which a real crystal may have lost at 300 K. Another order, even of nearly the same energy, can halve or double a heavy mass.", "These masses can depend strongly on the U, and with the same U two codes differed by a quarter in one of our tests. Real carriers in such a crystal may hop as small polarons, which are left out.", "The remaining notes are on the crystal's structure and ground state.", "In our tests on oxides, the gap in r²SCAN with a U missed measured ones by 0.5 eV on average, and was about as often too wide as too narrow.", "r²SCAN+U can choose the wrong magnetic order, or give one to a crystal that really has none."], "caution": "Some of these results are doubtful; see the notes after them.", "values": {"electron_mass_mₑ": 0.4, "electron_density_of_states_mass_mₑ": 0.25, "effective_density_of_conduction_states_at_300_K_per_cm3": 3.1e+18, "conduction_bottom_at": "Γ", "distance_to_the_next_conduction_band_of_its_spin_eV": 1.03, "distance_to_the_conduction_bottom_of_the_other_spin_eV": 0.37, "hole_mass_mₑ": 4.3, "hole_density_of_states_mass_mₑ": 14, "effective_density_of_valence_states_at_300_K_per_cm3": 1.4e+21, "valence_top_at": "X", "distance_to_the_next_valence_band_of_its_spin_eV": 0.0, "distance_to_the_valence_top_of_the_other_spin_eV": 0.0}, "structure": {"origin_choice": 2, "cell": {"a": 9.734}, "sites": [["Mn", "16c", 0, 0, 0], ["In", "16d", 0.5, 0.5, 0.5], ["O", "8b", 0.375, 0.375, 0.375], ["O", "48f", 0.3309, 0.125, 0.125]], "relaxed_in": "r²SCAN+U (U = 1.7 eV on Mn)", "starting_structure": "a calculated one from the Materials Project"}, "ground_state": {"method": "r²SCAN+U", "program": "dft", "energy_above_hull_meV_per_atom": 0, "magnetic_order": "ferromagnetic"}, "notes_on_the_results": {"notes": ["Two bands of one spin meet at the valence top."], "on_the_method": {"known_error": "We have no test on magnets or on bands as narrow as its holes', whose masses depend strongly on the functional and the U, and whose real carriers often hop as small polarons."}}, "run_times": {"this_property": ["r²SCAN+U single point with band energies, 6 runs (22 atoms, 6×6×6 k-mesh, spin-polarised): from 18 s (bands at 54 k-points) to 75 s (bands at 320 k-points) on 16 vCPUs, summing to 4.0 min.", "r²SCAN+U single point with band energies (22 atoms, 6×6×6 k-mesh, bands at 1 k-point, spin-polarised): 23 s on 4 vCPUs (AMD EPYC).", "BoltzTraP2, band interpolation and Boltzmann transport (22 atoms, 12 bands, 304 irreducible k-points): 13 s on 4 vCPUs (AMD EPYC).", "Together these used 66 vCPU-minutes."]}}